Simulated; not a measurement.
{"formula": "Pb(OH)Br", "space_group": "Pnma", "property": "large polarons", "method": {"name": "r²SCAN, by Fröhlich's model and Feynman's solution of it, from the band masses, the Born charges and the vibrations at Γ", "program": "dft", "known_error": "In our tests on six simple semiconductors and halides, the electrons' coupling lay within 20% of the value that follows from measurements in five (listed by Devreese, arXiv:cond-mat/0004497) and was half of it in CuCl (whose measured phonon we took from memory), and holes, edges of d or f bands and compounds of Pb, Bi or Po weren't tested."}, "notes": ["Spin–orbit coupling is left out. Where an edge is made of the levels of Pb or Br, other than s levels, it can change that carrier's mass severalfold, and the other values change with the mass.", "Masses are in electron masses, at the polar phonons' energy from each band edge, and α is the Fröhlich coupling. The model leaves out short-range forces, which can trap a carrier whatever its α.", "Here k is in the reciprocal vectors of the cell that is given.", "The remaining notes are on the crystal's structure and ground state.", "The gap in r²SCAN is typically 20 to 30% too narrow, by our tests.", "With spin–orbit coupling a gap in r²SCAN is usually too narrow, so it needn't be nearer the real one than the gap without."], "structure": {"cell": {"a": 7.447, "b": 4.11, "c": 10.078}, "sites": [["Pb", "4c", 0.1954, 0.25, 0.0822], ["O", "4c", 0.3794, 0.25, 0.4612], ["H", "4c", 0.3018, 0.25, 0.3842], ["Br", "4c", 0.4418, 0.25, 0.8187]], "relaxed_in": "r²SCAN", "starting_structure": "a calculated one from the Materials Project"}, "values": {"electron_frohlich_coupling": 4.09, "electron_polaron_binding_meV": 96, "electron_polaron_mass_m_e": 2.4, "hole_frohlich_coupling": null, "hole_polaron_binding_meV": null, "hole_polaron_mass_m_e": null, "mean_longitudinal_polar_phonon_meV": 23}, "ground_state": {"method": "r²SCAN", "program": "dft", "energy_above_hull_meV_per_atom": 0, "magnetic_order": "none"}, "notes_on_the_results": {"notes": ["ε∞ is 4.65 and ε₀ is 23.6, and 1/ε∞ − 1/ε₀, as a mean over directions, is 0.171. The longitudinal polar modes that screen most lie between 13 and 44 meV. One mean stands for them only roughly.", "Electrons, at a point near k = (0.33, 0, 0): the conductivity mass is 0.76, and α uses ⟨√m⟩² = 0.86. Summed over the polar modes, α is 4.09, and with a mean phonon of 22 meV the length √(ħ/2mω) is 14.2 Å. The polaron is bound by 96.0 meV, and its mass is 2.4. With the band's anisotropy, the coupling adds to the polaron's mass, to first order, as α = 4.86 would in a round band. By direction and band, the masses run from about 0.42 to 3.0 or more, so one mass stands for them only roughly.", "Holes, at a point near k = (0.17, 0, 0): the conductivity mass is 1.5, and α uses ⟨√m⟩² = 1.4. Summed over the polar modes, α is 5.18, and with a mean phonon of 23 meV the length √(ħ/2mω) is 11.0 Å. The polaron is bound by 126 meV, and its mass is 6.8. None of these numbers for the holes counts as a value, since in r²SCAN another valley at a point near k = (0, 0.32, 0), or a flat stretch of the band, lies within 0.05 eV of their edge, and the model leaves that out.", "Each band within 0.12 eV of an edge is calculated out to 0.4 Å⁻¹ from it, and interpolated smoothly between the calculated directions. The conductivity mass is from the carriers' mean squared speed in those bands, by Boltzmann's weights. Their kT is set to two fifths of the phonons' energy, so that a parabolic band's current would be carried at that energy.", "For the coupling and the range of masses, a band is taken as a parabola in each direction, which understates α and the polaron's mass where it flattens further out. Where it doesn't reach the phonons' energy, the parabola is fitted where it comes nearest to that, and is rough. In the coupling, a split-off band counts by its Boltzmann factor at 300 K, or is left out if it's over 0.04 eV away and flat in some direction. A polaron's mass is the conductivity mass times the factor that Feynman's whole solution gives for the ellipsoid that best fits its band."]}, "run_times": {"this_property": ["r²SCAN DFPT Γ-point phonons, permittivity and Born charges with their ground state (16 atoms, 36 k-points, further k-points of its own for the field's response): 32 s on 16 vCPUs (Intel Xeon).", "r²SCAN DFPT Γ-point phonons with their ground state (16 atoms, 120 k-points): 29 s on 16 vCPUs (AMD EPYC).", "r²SCAN single point with band energies, 2 runs (16 atoms, 36 k-points, bands at 99 k-points): 8 to 12 s each on 16 vCPUs (AMD EPYC).", "r²SCAN single point with band energies, 4 runs (16 atoms, 36 k-points): from 11 s (bands at 1 k-point) to 16 s (bands at 7 k-points) on 4 vCPUs (Intel Xeon), summing to 55 s.", "Together these used 25 vCPU-minutes."]}}